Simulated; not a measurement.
{"material": "amorphous Al₆₈Mg₃₂ oxynitride with 17% N", "family": "amorphous high-κ oxides", "design": {"base": "Al", "second": "Mg", "second_percent": 32, "third": null, "third_percent": 0, "fourth": null, "fourth_percent": 0, "nitrogen": 17}, "nominal_atomic_percent": {"Al": 30.42, "Mg": 14.32, "N": 9.39, "O": 45.86}, "method": "One cell of this glass, which learned potentials quenched from the melt and DFT then relaxed. One cell's values scatter about the glass's. Springs kept the hot anions from pairing. So fast a quench leaves more disorder than a real glass has, and the composition may really crystallise or unmix. VASP then calculated the cells in r²SCAN+rVV10 at one k-point, without spin. A cell counts as relaxed if no force is over 0.15 eV/Å. A learned potential proposes how the ions follow a strain or a field, and directions in which it slides are pinned. That can leave one cell's modulus a fifth too high. The moduli are Voigt's averages, an upper bound. Neighbours are counted within 1.32 times the cation's usual distance to its three nearest anions, and their means are over the cations. The mean bond length averages each kind of bond's median. The formation energy is from the elements' crystals and molecules, whose runs had their own cutoff and k-meshes, with no correction. The electrons' responses are plain r²SCAN's. The spectrum is of independent electrons on a finer mesh, with the empty bands raised by HSE06's shift. Tauc's line is fitted where α is 30,000 to 200,000 per cm, and no gap is given where it ends well below the cells' lowest transitions. The index is at 633 nm, from ε∞ in a finite field, with that spectrum's dispersion.", "check_against_measurements": {"summary": "Against measurements on dense films and bulk glasses of oxides and oxynitrides, this method's mean error, and its root-mean-square error in a change, were: density 1% low and 5% (45 cases); Young's modulus 18% low and 21% (29 cases); index 1% high and 3% (34 cases); dielectric constant κ 3% low and 37% (76 cases); Tauc gap 13% low and 23% (31 cases, and 1 with no value). Over amorphous materials of all sorts, they were 1% high and 2% for 50 bond lengths, and 1% high and 13% for 53 coordination numbers. No formation energy or thermal conductivity was compared.", "properties": {"density": {"bar": "met", "least_change_taken_as_resolved": "12%"}, "Young's modulus": {"bar": "missed, with an error in a change of 21% (23% among films), against a bar of 11% and 64% for predicting no change", "least_change_taken_as_resolved": "26%"}, "refractive index": {"bar": "missed, with an error in a change of 4.1% among films, against a bar of 3.5% and 19% for predicting no change", "least_change_taken_as_resolved": "7%"}, "dielectric constant κ": {"bar": "missed, with an error in a change of 37% (45% among films), against a bar of 15% and 90% for predicting no change", "least_change_taken_as_resolved": "57%"}, "Tauc gap": {"bar": "missed, with an error in a change of 23%, against a bar of 9% and 39% for predicting no change", "least_change_taken_as_resolved": "26%"}, "mean bond length": {"bar": "missed, with an error in a change of 2.7% among films, against a bar of 2% and 22% for predicting no change", "least_change_taken_as_resolved": "4%"}, "mean coordination number": {"bar": "missed, with an error in a change of 13% (15% among films), against a bar of 10% and 69% for predicting no change", "least_change_taken_as_resolved": "17%"}}}, "atoms_in_the_cell": {"Al": 30, "Mg": 14, "N": 10, "O": 44}, "density_g_per_cm3": 3.04, "youngs_modulus_gpa": 147.351, "mean_coordination": 4.455, "mean_bond_length_angstrom": 1.901, "formation_energy_ev_per_atom": -2.759, "static_dielectric_constant": 9.908, "refractive_index": 1.754, "tauc_gap_ev": 4.344, "bulk_modulus_gpa": 103.977, "shear_modulus_gpa": 58.297, "electronic_dielectric_constant": 3.009, "hse06_gap_between_levels_at_gamma_ev": 4.068, "failures": [], "structure_from_the_learned_potential": {"cubic_cell_side_angstrom": 10.313, "positions_angstrom": {"Al": [[7.015, 5.205, 3.782], [0.826, 4.068, 0.942], [6.174, 0.174, 8.897], [2.796, 4.533, 2.898], [0.046, 7.338, 1.764], [7.279, 8.309, 0.894], [6.931, 3.391, 0.956], [3.219, 0.778, 9.577], [9.326, 1.484, 1.712], [2.84, 4.256, 8.951], [10.159, 9.096, 10.132], [1.871, 6.822, 3.628], [8.338, 1.602, 4.438], [9.494, 7.268, 7.789], [0.254, 4.627, 8.387], [5.242, 4.391, 6.586], [4.323, 8.298, 8.722], [8.798, 0.05, 7.434], [5.545, 2.827, 3.606], [9.977, 4.35, 3.433], [4.629, 6.731, 4.654], [6.785, 8.135, 6.743], [0.362, 1.473, 9.38], [6.683, 8.234, 3.964], [3.197, 1.8, 2.157], [5.262, 3.225, 8.823], [8.712, 5.734, 0.296], [2.112, 0.754, 4.958], [2.558, 6.817, 0.584], [3.749, 8.847, 5.867]], "Mg": [[5.917, 5.842, 9.129], [1.251, 9.149, 7.418], [10.14, 2.428, 6.272], [8.024, 4.863, 6.293], [3.155, 1.602, 7.24], [9.842, 9.586, 4.411], [2.307, 6.418, 6.601], [5.636, 0.933, 6.086], [2.563, 3.93, 5.454], [5.128, 6.28, 1.556], [8.061, 3.07, 8.569], [1.551, 9.873, 1.787], [9.58, 7.047, 4.942], [6.312, 0.468, 1.678]], "N": [[0.014, 0.489, 0.543], [0.442, 7.949, 3.418], [4.423, 10.15, 8.631], [5.465, 8.323, 5.438], [3.142, 6.241, 2.298], [1.299, 8.142, 0.565], [1.392, 4.993, 4.093], [5.963, 6.592, 3.411], [9.691, 9.008, 8.322], [10.033, 5.523, 1.6]], "O": [[6.999, 6.576, 0.458], [3.011, 7.592, 4.798], [6.758, 9.677, 10.289], [1.782, 2.21, 5.925], [6.389, 4.376, 5.206], [9.313, 1.524, 8.261], [1.141, 9.811, 5.615], [9.407, 3.957, 7.295], [4.143, 7.228, 10.154], [9.01, 8.097, 0.82], [1.816, 4.644, 7.513], [9.67, 6.037, 9.066], [0.625, 3.269, 9.589], [3.054, 8.129, 7.404], [3.887, 3.485, 3.884], [7.632, 1.822, 1.294], [4.354, 4.815, 8.276], [3.501, 2.555, 9.124], [8.175, 4.107, 10.243], [4.956, 1.726, 2.327], [6.569, 1.656, 4.525], [2.403, 3.346, 1.649], [10.129, 3.036, 2.077], [2.018, 5.251, 10.144], [9.266, 3.074, 4.601], [3.012, 0.569, 0.914], [8.155, 8.493, 4.903], [5.525, 4.078, 0.115], [5.816, 7.575, 8.132], [9.026, 0.745, 5.834], [6.686, 9.015, 2.408], [1.749, 0.686, 8.52], [8.686, 5.483, 4.235], [6.639, 3.927, 2.639], [3.712, 0.297, 5.709], [8.044, 6.835, 6.879], [0.456, 7.061, 6.604], [2.152, 0.863, 3.253], [7.026, 9.961, 7.343], [9.076, 0.604, 3.205], [6.643, 4.351, 7.803], [4.768, 2.666, 6.796], [4.014, 5.464, 5.781], [6.451, 1.906, 8.948]]}}, "structure_relaxed_by_dft": {"cubic_cell_side_angstrom": 10.289, "positions_angstrom": {"Al": [[7.006, 5.199, 3.757], [0.827, 4.059, 0.937], [6.161, 0.193, 8.879], [2.789, 4.515, 2.909], [0.047, 7.322, 1.755], [7.251, 8.287, 0.897], [6.9, 3.369, 0.942], [3.212, 0.782, 9.559], [9.313, 1.48, 1.712], [2.828, 4.255, 8.934], [10.134, 9.078, 10.114], [1.862, 6.803, 3.623], [8.319, 1.591, 4.427], [9.455, 7.243, 7.781], [0.246, 4.622, 8.362], [5.224, 4.373, 6.557], [4.32, 8.287, 8.695], [8.773, 0.054, 7.419], [5.547, 2.84, 3.621], [9.955, 4.341, 3.422], [4.607, 6.715, 4.607], [6.785, 8.127, 6.693], [0.358, 1.476, 9.356], [6.665, 8.223, 3.957], [3.208, 1.808, 2.165], [5.242, 3.24, 8.805], [8.687, 5.71, 0.305], [2.104, 0.751, 4.948], [2.575, 6.805, 0.596], [3.728, 8.824, 5.853]], "Mg": [[5.895, 5.859, 9.081], [1.237, 9.105, 7.399], [10.113, 2.424, 6.254], [8.002, 4.841, 6.257], [3.156, 1.577, 7.225], [9.82, 9.559, 4.407], [2.313, 6.407, 6.579], [5.619, 0.908, 6.065], [2.541, 3.921, 5.459], [5.142, 6.143, 1.522], [8.039, 3.072, 8.548], [1.561, 9.858, 1.779], [9.565, 7.028, 4.945], [6.298, 0.466, 1.674]], "N": [[0.019, 0.488, 0.543], [0.431, 7.927, 3.414], [4.412, 10.144, 8.592], [5.438, 8.303, 5.408], [3.151, 6.224, 2.311], [1.303, 8.124, 0.562], [1.386, 4.98, 4.096], [5.958, 6.586, 3.38], [9.652, 8.986, 8.31], [10.009, 5.506, 1.605]], "O": [[6.988, 6.554, 0.447], [2.987, 7.568, 4.798], [6.733, 9.652, 10.262], [1.775, 2.2, 5.921], [6.359, 4.341, 5.163], [9.279, 1.526, 8.247], [1.141, 9.778, 5.603], [9.378, 3.948, 7.272], [4.151, 7.19, 10.11], [8.984, 8.081, 0.821], [1.809, 4.639, 7.493], [9.645, 6.02, 9.055], [0.621, 3.268, 9.559], [3.042, 8.114, 7.393], [3.868, 3.449, 3.882], [7.62, 1.814, 1.297], [4.338, 4.809, 8.24], [3.488, 2.559, 9.108], [8.15, 4.089, 10.22], [4.97, 1.746, 2.317], [6.554, 1.644, 4.523], [2.4, 3.341, 1.646], [10.113, 3.026, 2.074], [2.018, 5.246, 10.133], [9.235, 3.07, 4.59], [3.036, 0.566, 0.924], [8.12, 8.474, 4.941], [5.497, 4.116, 0.128], [5.814, 7.578, 8.091], [9.013, 0.744, 5.823], [6.693, 9.011, 2.412], [1.74, 0.68, 8.502], [8.666, 5.473, 4.236], [6.621, 3.927, 2.617], [3.703, 0.296, 5.684], [8.02, 6.798, 6.862], [0.459, 7.048, 6.611], [2.155, 0.864, 3.246], [7.001, 9.965, 7.318], [9.064, 0.596, 3.201], [6.627, 4.338, 7.769], [4.764, 2.647, 6.787], [4.002, 5.446, 5.75], [6.429, 1.927, 8.974]]}}, "run_times": ["melt and quench on the learned potential PET-MAD-S 1.6 (with VASP's single points, to correct its pressure), 6 runs (96 to 101 atoms): 5,294 to 5,699 s each on 4 vCPUs (AMD EPYC).", "r²SCAN+rVV10 relaxation in VASP, 6 runs (96 to 101 atoms): 172 to 317 s each on 16 vCPUs (AMD EPYC, Intel Xeon).", "r²SCAN response to a field in VASP, 4 runs (96 to 101 atoms): 393 to 835 s each on 16 vCPUs (AMD EPYC, Intel Xeon).", "r²SCAN+rVV10 force constants in VASP, 4 runs (96 to 101 atoms): 337 to 1,218 s each on 16 vCPUs (AMD EPYC, Intel Xeon).", "r²SCAN+rVV10 elastic constants in VASP, 6 runs (96 to 101 atoms): 493 to 762 s each on 16 vCPUs (AMD EPYC, Intel Xeon).", "HSE06 levels in VASP, 4 runs (96 to 101 atoms): 76 to 155 s each on 16 vCPUs (AMD EPYC, Intel Xeon).", "r²SCAN optical spectrum in VASP, 4 runs (96 to 101 atoms): 322 to 430 s each on 16 vCPUs (AMD EPYC)."]}